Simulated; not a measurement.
{"material": "amorphous SiO₂/largely crystalline HfO₂ with an oxide layer of 75% P and 25% Dy", "family": "dipole layers between amorphous silica and largely crystalline hafnia", "design": {"dopant": "Dy", "codopant": "P", "share": 75}, "added_cations_1e14_per_cm2": {"Dy": 1.81, "P": 5.44}, "method": "Learned potentials made this structure. NEP89 quenched the two films, and PET-MAD relaxed them, and then, with every mass set to 25 u, melted the middle of the stack at 5000 K, held it at 3200 K for 4.5 ps, cooled it to 1400 K in 9 ps and then to 100 K, and relaxed it. r²SCAN in our DFT code at 500 eV (PAW, Γ point, dipole correction) then relaxed it for up to 12 steps, towards 0.12 eV/Å. Atoms tagged 0 stayed where the potentials put them, and those tagged 2 moved as one body. The undoped stacks' and crystalline oxides' values were calculated beforehand in our DFT code, with the same PAW files. A threshold shift is the vacuum step of a blank, which is the same stack with a layer of HfO₂, less this stack's. The learned potential is poor for open 4f shells, so it melted Y in place of Dy, and only the DFT relaxation tells the two apart. There Dy is trivalent, with its 4f electrons held in the core, so their levels are left out of the gap. In trials with P alone, no chain of bonds joined the silica to the hafnia in 3 of 16 cells. The shift of such a cell is that of two separate faces with the oxide between them, and not of a bonded gate stack.", "check_against_measurements": "This method missed its check: for six elements, differences between mean shifts were 0.32 V off, where 0.25 was allowed and predicting no change gives 0.44. That supports a large change's direction, and not its size. The other quantities are unchecked. Measured with Dy alone, in other stacks: about −0.25 V from a 1 nm cap, of which an unknown share reached the interface (Van Elshocht et al., Journal of Vacuum Science and Technology B 27, 209, 2009). No measured shift was compared for P.", "limits": "There is no silicon channel, gate metal or fixed charge, and the layer was put at the interface by hand. The potentials have no explicit long-range electrostatics. PET-MAD's energies favour large dipoles more than r²SCAN's do, so it probably exaggerates differences between layers. The slab's free faces can set its gap. The melt's height is fixed by an assumed volume for each oxide, which the added thickness mostly repeats.", "note": "This is one small glass. Its step scatters from glass to glass by 0.6 to 1.2 V, depending on the layer, so only the mean of many is a prediction. A state's shares are as our DFT code divides it among the atoms, and another division would give other shares.", "caution": "Some of these results are doubtful; see the notes after them.", "zero_of_the_shifts": "The blank only adds HfO₂ to HfO₂, which should shift nothing, yet its vacuum step lies 0.26 ± 0.05 V from that of the stack with no layer, for an unknown cause. So the zero of these shifts is unsure by about that much, and those from the blank were mostly more negative than the measured ones.", "threshold_shift_of_all_cells_V": {"mean": -0.463, "standard_error": 0.103, "cells": 126, "mean_from_the_stack_with_no_layer": -0.189}, "r2SCAN": {"vacuum_step_hafnia_less_silica_eV": -2.33, "slab_gap_eV": 3.257, "highest_filled_state_shares": {"Si": 0.03, "O": 0.94, "Hf": 0.0, "P": 0.02, "Dy": 0.01}, "lowest_empty_state_shares": {"Si": 0.0, "O": 0.4, "Hf": 0.6, "P": 0.0, "Dy": 0.0}, "threshold_shift_V": 1.709, "largest_force_left_eV_per_angstrom": 0.102, "dopants": {"Dy": {"effective_coordination_number": 4.28, "oxygen_bond_angstrom": 2.202, "share_of_its_oxygens_on_Si": 0.56, "share_of_its_oxygens_on_Hf": 0.11}, "P": {"effective_coordination_number": 3.93, "oxygen_bond_angstrom": 1.532, "share_of_its_oxygens_on_Si": 0.38, "share_of_its_oxygens_on_Hf": 0.46}}, "Si_O_Si_bridges": 40, "oxygens_on_one_Si": 16, "O_O_bonds": 0}, "structure_from_the_learned_potentials": {"cell_angstrom": [10.5, 10.5, 30.0], "elements": "Si O O Si Si O O O O Si O O O Si O Si O Si O O O O Si O Si Si Si Si O O Si O O O Si Si Si Si O O O O Si O O O Si O O O O O O O O Si O O O O O O O O O Si O Si O Si O Si O O O Hf O O Hf O Hf Hf Hf O O Hf Hf O Hf O O O Hf O Hf O O O O O Hf Hf O O Hf O Hf O O O O O O Hf Hf O O Hf O O O O O Hf O Hf O O O Hf O Hf O O O Hf Hf O O Hf O O O O O P O O O O O O O O Dy O O P P O O P O P Dy O P O O O", "tags": "01111010111010101101110001110011001101001000010100111111110111100010000121221121212121122221121111212221221111211112212212112222221221121211212111111111111111111111111111", "positions_angstrom": [[6.169, 8.598, 8.384], [9.05, 10.065, 12.339], [9.882, 3.146, 9.695], [9.821, 10.037, 10.943], [10.317, 4.933, 13.634], [3.147, 6.063, 6.625], [2.491, 5.427, 11.223], [7.966, 6.501, 5.882], [5.493, 7.949, 9.71], [2.605, 0.196, 16.699], [1.21, 5.733, 13.448], [3.481, 0.656, 8.045], [9.165, 5.844, 14.357], [1.668, 5.991, 7.315], [7.836, 7.236, 10.604], [1.436, 3.488, 6.016], [4.449, 9.573, 14.019], [4.298, 8.526, 12.87], [7.749, 8.847, 8.576], [3.212, 3.647, 15.778], [4.952, 1.181, 10.063], [0.957, 10.148, 11.34], [9.06, 3.06, 6.362], [9.16, 4.525, 7.006], [2.323, 1.757, 8.233], [9.469, 4.357, 10.678], [6.404, 4.354, 11.26], [1.442, 6.298, 10.313], [2.502, 4.258, 5.003], [5.231, 5.897, 5.225], [8.709, 7.808, 9.339], [7.846, 4.446, 10.499], [0.892, 1.212, 8.754], [1.892, 6.64, 8.795], [6.261, 7.33, 10.996], [2.504, 3.088, 17.101], [6.396, 6.218, 6.369], [2.731, 5.756, 12.813], [6.425, 4.864, 7.306], [9.197, 1.808, 7.395], [3.862, 9.608, 16.761], [5.918, 7.503, 7.225], [6.14, 3.351, 6.729], [2.119, 2.193, 6.68], [5.834, 2.175, 7.799], [3.01, 2.862, 9.224], [3.899, 4.96, 5.652], [5.771, 8.269, 12.22], [10.445, 3.09, 5.421], [4.702, 3.563, 5.98], [3.455, 7.171, 13.085], [3.067, 2.16, 11.734], [10.452, 5.632, 10.319], [9.745, 4.244, 12.288], [5.856, 5.854, 11.478], [3.995, 2.473, 10.495], [5.158, 3.625, 10.589], [9.216, 0.666, 9.933], [7.493, 2.953, 5.847], [3.726, 4.719, 13.561], [1.497, 7.715, 11.166], [9.858, 8.665, 10.055], [2.453, 9.279, 9.405], [9.209, 6.753, 8.213], [0.376, 6.528, 6.395], [5.028, 0.92, 8.463], [3.226, 9.407, 11.841], [9.854, 1.72, 8.878], [5.696, 10.062, 7.963], [9.309, 6.097, 6.765], [1.32, 4.409, 7.376], [4.357, 4.541, 15.054], [7.392, 10.122, 23.179], [1.544, 10.131, 17.75], [2.138, 2.387, 24.945], [5.642, 3.758, 23.47], [6.666, 1.821, 16.895], [9.211, 1.014, 21.55], [3.894, 6.342, 24.572], [0.566, 7.442, 19.5], [2.141, 3.757, 23.472], [8.408, 2.092, 17.905], [9.141, 9.008, 23.472], [5.482, 0.322, 21.524], [5.644, 5.196, 24.996], [5.344, 2.066, 18.224], [0.379, 5.512, 20.978], [7.39, 7.596, 22.988], [0.394, 6.343, 24.572], [0.389, 7.595, 22.988], [9.141, 7.638, 24.945], [4.468, 6.182, 19.283], [7.32, 1.093, 21.135], [5.643, 10.447, 24.995], [3.708, 4.404, 19.983], [3.305, 1.635, 17.372], [8.6, 0.105, 17.722], [7.073, 2.206, 19.476], [2.138, 7.637, 24.947], [9.842, 6.577, 16.646], [2.141, 9.007, 23.474], [7.393, 6.343, 24.572], [3.886, 7.595, 22.989], [5.741, 7.659, 21.157], [0.392, 1.094, 24.57], [0.391, 10.121, 23.182], [0.203, 2.159, 20.834], [8.645, 8.213, 15.064], [2.391, 8.868, 21.347], [9.567, 3.834, 21.426], [0.388, 2.345, 22.986], [7.355, 5.861, 19.037], [7.423, 6.276, 16.208], [9.411, 6.467, 18.661], [6.986, 6.094, 21.038], [9.141, 10.446, 24.996], [3.885, 2.345, 22.986], [5.77, 6.004, 17.643], [0.393, 4.872, 23.183], [2.142, 10.446, 24.996], [1.974, 3.504, 21.302], [5.639, 2.388, 24.941], [2.52, 5.911, 20.944], [3.79, 7.456, 20.798], [2.144, 5.195, 24.997], [3.892, 1.094, 24.57], [9.139, 2.388, 24.941], [3.892, 4.872, 23.182], [5.639, 7.638, 24.944], [9.142, 3.759, 23.47], [9.987, 2.169, 19.041], [7.392, 1.095, 24.568], [3.891, 10.121, 23.182], [9.149, 3.321, 16.45], [4.313, 2.411, 20.083], [5.641, 9.009, 23.471], [3.664, 1.09, 21.307], [7.387, 2.347, 22.985], [5.624, 4.568, 21.322], [1.364, 9.299, 19.563], [9.143, 5.197, 24.996], [9.028, 6.441, 20.929], [7.392, 4.874, 23.18], [5.569, 8.11, 17.776], [10.493, 4.912, 19.2], [8.728, 6.785, 15.597], [7.482, 1.835, 14.223], [1.822, 0.738, 20.551], [1.001, 2.647, 16.672], [7.556, 9.957, 19.963], [0.233, 3.634, 14.548], [5.128, 10.486, 18.69], [3.488, 8.692, 19.08], [4.685, 5.81, 15.95], [8.53, 10.374, 14.34], [5.777, 3.68, 14.92], [5.134, 1.823, 13.424], [4.584, 9.208, 18.075], [2.056, 9.141, 10.787], [2.53, 3.948, 18.424], [9.978, 9.875, 19.687], [10.308, 2.688, 15.688], [2.21, 0.556, 15.226], [8.657, 9.666, 18.948], [3.258, 0.784, 13.36], [8.502, 8.272, 18.423], [6.294, 2.67, 13.825], [9.986, 1.294, 15.215], [5.211, 4.057, 18.165], [6.771, 3.63, 12.681]]}, "structure_after_r2SCAN": {"cell_angstrom": [10.5, 10.5, 30.0], "elements": "Si O O Si Si O O O O Si O O O Si O Si O Si O O O O Si O Si Si Si Si O O Si O O O Si Si Si Si O O O O Si O O O Si O O O O O O O O Si O O O O O O O O O Si O Si O Si O Si O O O Hf O O Hf O Hf Hf Hf O O Hf Hf O Hf O O O Hf O Hf O O O O O Hf Hf O O Hf O Hf O O O O O O Hf Hf O O Hf O O O O O Hf O Hf O O O Hf O Hf O O O Hf Hf O O Hf O O O O O P O O O O O O O O Dy O O P P O O P O P Dy O P O O O", "tags": "01111010111010101101110001110011001101001000010100111111110111100010000121221121212121122221121111212221221111211112212212112222221221121211212111111111111111111111111111", "positions_angstrom": [[6.169, 8.598, 8.384], [9.163, 10.001, 12.4], [9.927, 3.182, 9.583], [9.867, 10.044, 10.96], [10.401, 4.732, 13.507], [3.147, 6.063, 6.625], [2.562, 5.441, 11.179], [7.966, 6.501, 5.882], [5.532, 7.925, 9.717], [2.727, -0.164, 16.524], [1.334, 5.472, 13.448], [3.481, 0.656, 8.045], [9.256, 5.691, 14.155], [1.668, 5.991, 7.315], [7.888, 7.272, 10.626], [1.436, 3.488, 6.016], [4.51, 9.539, 13.997], [4.316, 8.472, 12.877], [7.749, 8.847, 8.576], [3.51, 3.176, 15.478], [4.951, 1.191, 10.06], [1.012, 10.163, 11.301], [9.06, 3.06, 6.362], [9.16, 4.525, 7.006], [2.323, 1.757, 8.233], [9.514, 4.361, 10.58], [6.472, 4.335, 11.125], [1.475, 6.31, 10.313], [2.502, 4.258, 5.003], [5.231, 5.897, 5.225], [8.731, 7.828, 9.333], [7.904, 4.503, 10.36], [0.892, 1.212, 8.754], [1.892, 6.64, 8.795], [6.309, 7.307, 10.996], [2.786, 2.766, 16.863], [6.396, 6.218, 6.369], [2.828, 5.667, 12.778], [6.425, 4.864, 7.306], [9.197, 1.808, 7.395], [4.006, 9.26, 16.556], [5.918, 7.503, 7.225], [6.14, 3.351, 6.729], [2.119, 2.193, 6.68], [5.834, 2.175, 7.799], [3.0, 2.863, 9.224], [3.899, 4.96, 5.652], [5.782, 8.207, 12.228], [10.445, 3.09, 5.421], [4.702, 3.563, 5.98], [3.459, 7.119, 13.109], [3.158, 2.243, 11.763], [10.484, 5.662, 10.327], [9.833, 4.085, 12.155], [5.942, 5.815, 11.469], [4.026, 2.511, 10.469], [5.195, 3.663, 10.451], [9.241, 0.715, 10.004], [7.493, 2.953, 5.847], [3.896, 4.637, 13.428], [1.499, 7.717, 11.181], [9.885, 8.709, 10.017], [2.539, 9.231, 9.418], [9.209, 6.753, 8.213], [0.376, 6.528, 6.395], [5.028, 0.92, 8.463], [3.247, 9.378, 11.865], [9.854, 1.72, 8.878], [5.696, 10.062, 7.963], [9.309, 6.097, 6.765], [1.32, 4.409, 7.376], [4.549, 4.285, 14.868], [7.714, 9.603, 22.912], [1.708, 9.714, 17.583], [2.461, 1.867, 24.678], [5.965, 3.239, 23.202], [6.893, 1.192, 16.599], [9.532, 0.504, 21.296], [4.216, 5.822, 24.305], [0.829, 6.931, 19.345], [2.464, 3.237, 23.205], [8.675, 1.539, 17.589], [9.464, 8.489, 23.205], [5.839, -0.134, 21.327], [5.967, 4.677, 24.729], [5.607, 1.618, 17.955], [0.726, 5.058, 20.744], [7.713, 7.077, 22.721], [0.716, 5.824, 24.305], [0.712, 7.076, 22.721], [9.464, 7.118, 24.678], [4.825, 5.71, 19.108], [7.648, 0.619, 20.857], [5.966, 9.927, 24.728], [4.017, 3.942, 19.814], [3.451, 1.264, 17.179], [8.824, -0.49, 17.452], [7.339, 1.671, 19.162], [2.462, 7.117, 24.68], [10.039, 6.276, 16.426], [2.464, 8.488, 23.206], [7.716, 5.824, 24.304], [4.209, 7.076, 22.722], [6.053, 7.214, 20.937], [0.715, 0.574, 24.303], [0.714, 9.601, 22.915], [0.482, 1.685, 20.553], [8.772, 8.018, 14.993], [2.738, 8.451, 21.099], [9.858, 3.325, 21.172], [0.711, 1.825, 22.719], [7.647, 5.334, 18.82], [7.596, 6.007, 16.04], [9.678, 5.919, 18.437], [7.295, 5.614, 20.804], [9.464, 9.927, 24.728], [4.208, 1.825, 22.719], [6.045, 5.601, 17.446], [0.716, 4.353, 22.915], [2.465, 9.926, 24.729], [2.25, 3.094, 21.027], [5.962, 1.868, 24.674], [2.85, 5.478, 20.734], [4.11, 7.009, 20.543], [2.467, 4.676, 24.73], [4.215, 0.574, 24.303], [9.462, 1.868, 24.674], [4.215, 4.352, 22.915], [5.962, 7.118, 24.676], [9.465, 3.239, 23.203], [10.21, 1.599, 18.771], [7.715, 0.575, 24.301], [4.214, 9.601, 22.915], [9.315, 3.305, 16.605], [4.584, 1.951, 19.845], [5.964, 8.489, 23.204], [4.012, 0.527, 20.994], [7.71, 1.828, 22.718], [5.945, 4.068, 21.075], [1.591, 8.822, 19.362], [9.466, 4.677, 24.728], [9.318, 5.922, 20.705], [7.716, 4.354, 22.913], [5.767, 7.759, 17.543], [10.833, 4.417, 18.983], [8.887, 6.57, 15.441], [7.735, 1.74, 13.993], [2.096, 0.275, 20.308], [1.214, 2.622, 16.496], [7.775, 9.477, 19.706], [0.135, 3.375, 14.424], [5.14, 10.062, 18.6], [3.632, 8.131, 18.78], [4.78, 5.475, 15.89], [8.585, 10.221, 14.402], [6.018, 3.533, 14.7], [5.355, 1.631, 13.263], [4.715, 8.788, 17.85], [2.092, 9.126, 10.788], [2.93, 3.643, 18.167], [10.19, 9.326, 19.454], [10.383, 2.648, 15.742], [2.213, 0.283, 15.108], [8.874, 9.121, 18.707], [3.373, 0.776, 13.323], [8.692, 7.7, 18.279], [6.509, 2.514, 13.6], [9.902, 1.2, 15.577], [5.578, 3.588, 17.863], [6.91, 3.465, 12.435]]}, "notes_on_the_results": {"known_limit": "Where our DFT code holds a lanthanide's 4f shell in the core, it uses pslibrary's PAW files with an added f projector. That projector was set by agreement with VASP, so a repeat in VASP isn't wholly independent. "}, "run_times": ["melt and quench of 2 cells with the learned potential PET-MAD, 64 runs (170 atoms): 3,767 to 6,128 s each on 4 vCPUs (AMD EPYC).", "r²SCAN relaxation in our DFT code, 128 runs (170 atoms): 126 to 942 s each on 16 vCPUs (AMD EPYC, Intel Xeon).", "HSE06 single point in our DFT code, 4 runs (170 atoms): 458 to 932 s each on 16 vCPUs (AMD EPYC, Intel Xeon)."]}